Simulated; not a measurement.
{"formula": "Bi2ZnO4", "space_group": "C2/m", "property": "relaxed structure and formation energy", "method": {"name": "r²SCAN", "program": "dft", "known_error": "On layered and molecular crystals in our tests, it missed measured formation enthalpies by 0.09 eV per atom on average, and without dispersion forces made volumes 4% too large. Its competing phases and elements may have used any of our builds. Put on one zero, their energies agreed within 0.13 meV per atom in nine of ten, but about one magnetic run in fifty ended in another state."}, "notes": ["The values with spin–orbit coupling rest on a further run, with no atom moved. All the others leave it out. In our tests on four compounds of Pb, formation energies lay 0.12 eV per atom below measured enthalpies on average without the coupling, and 0.03 below with it.", "The hull is built from a list of measured and predicted phases of these elements, in the same method. Most of those were relaxed by a learned potential and then loosely by DFT, which in a few left the potential's cell as it was.", "Without spin–orbit coupling, which lowers free atoms of Tl, Pb, Bi and Po, the cohesive energy is too high.", "A label such as O1 counts that element's sites, in the structure's order.", "The formation energy is relative to rhombohedral Bi, hcp Zn and O₂ molecules.", "The gap of an oxide of Zn, Cd, In or tetravalent Sn in r²SCAN is often half the real one."], "values": {"formation_energy_eV_per_atom": -1.324, "energy_above_hull_meV_per_atom": 61, "cohesive_energy_eV_per_atom": 3.81, "band_gap_eV": 2.23, "gap_is_direct": false, "least_direct_gap_eV": 2.5, "density_g_per_cm3": 8.62, "volume_Å3_per_atom": 15.06, "magnetic_order": "none", "formation_energy_with_spin_orbit_eV_per_atom": -1.205, "band_gap_with_spin_orbit_eV": 2.14, "least_direct_gap_with_spin_orbit_eV": 2.42, "dimensions_of_bonding": 2, "is_polar": false, "nearest_neighbours_Å": {"Zn–O": 1.99, "Bi–O": 2.14}, "neighbours": {"Bi": "6 O (3 at 2.14 to 2.22 and 3 at 2.58 to 2.72 Å)", "Zn": "6 O (2 at 1.99 and 4 at 2.27 Å, the nearest two 180° apart) [ZnO₆ octahedron, uneven bonds, angles 82 to 98°]", "O1": "1 Zn at 1.99 Å and 3 Bi (2 at 2.22 and 1 at 2.72 Å)", "O2": "3 Bi (1 at 2.14 and 2 at 2.58 Å) and 2 Zn at 2.27 Å"}, "shortest_distances_of_other_pairs_Å": {"Bi–Zn": 3.28, "Bi–Bi": 3.42, "Zn–Zn": 3.42}, "lowest_mixture_of_other_formulas": [{"formula": "Bi2O3", "space_group": "P2_1/c", "share_of_atoms": 0.714, "formation_energy_eV_per_atom": -1.284, "structure_is_from": "the Materials Project"}, {"formula": "ZnO", "space_group": "P6_3mc", "share_of_atoms": 0.286, "formation_energy_eV_per_atom": -1.636, "structure_is_from": "the Materials Project"}], "energy_above_that_mixture_meV_per_atom": 61}, "structure": {"cell": {"a": 10.321, "b": 3.416, "c": 6.657, "beta": 116.09}, "sites": [["Bi", "4i", 0.2024, 0, 0.7278], ["Zn", "2a", 0, 0, 0], ["O", "4i", 0.1691, 0, 0.2997], ["O", "4i", 0.376, 0, 0.0575]], "relaxed_in": "r²SCAN", "before_relaxation": {"source": "a calculated one from the Materials Project", "space_group": "P-1", "cell": {"a": 3.487, "b": 6.697, "c": 10.316, "alpha": 101.6, "beta": 99.38, "gamma": 104.33}, "sites": [["Bi", "2i", 0.1992, 0.305, 0.0683], ["Bi", "2i", 0.2193, 0.8449, 0.6123], ["Zn", "2i", 0.0325, 0.7169, 0.271], ["O", "2i", 0.1534, 0.0248, 0.2551], ["O", "2i", 0.1854, 0.5994, 0.7799], ["O", "2i", 0.3545, 0.6444, 0.0923], ["O", "2i", 0.3702, 0.1779, 0.5946]]}}, "notes_on_the_results": {"notes": ["DFT reaches this structure both by itself and after a learned potential has taken the relaxation's first steps. No distortion of lower symmetry was looked for, except any that an order of spins or orbitals brings, so the crystal may be unstable against one.", "The crystal's relaxation began in space group P-1 with 14 atoms in the primitive cell, and ended within 0.03 Å of the higher symmetry of space group C2/m.", "Through its 6 O, Bi shares edges with 6 Bi and 3 Zn, and corners with 3 Zn. Through its 6 O, Zn shares edges with 6 Bi and 2 Zn, and corners with 6 Bi.", "The strongest bonds, judged by their lengths, form layers, and the shortest contact between those is Bi–O at 2.72 Å. The longer bonds between the layers would make it count as three-dimensional if all were about 0.1 Å shorter, so calling it layered says little about how firmly the layers hold.", "Another structure of this formula, one built by analogy with a form of ZnSb₂O₄, in space group P4_2/mbc, lies 12 meV per atom below the crystal. That structure has a formation energy of −1.336 eV per atom and 16.1 Å³ per atom, and is listed with 28 atoms in its primitive cell. On its own mesh of k-points, that structure's gap is 2.6 eV in r²SCAN.", "No moments survive from a start with parallel spins.", "The band gap is indirect, from the zone-boundary point k = (1, 0, −0.5) to the zone-boundary point k = (1, 0, 0). The least direct gap lies at the zone-boundary point k = (1, 0, 0). Here k is in the reciprocal axes of the conventional cell."]}, "run_times": {"relaxation_and_ground_state": ["The learned potential PET-MAD, first guess at the structure, which DFT may not use (14 atoms): 18 s on 4 vCPUs (AMD EPYC).", "r²SCAN single point (14 atoms, 56 k-points, spin-polarised): 10 s on 16 vCPUs (AMD EPYC).", "r²SCAN single point, 3 runs: from 6 s (7 atoms, 54 k-points) to 27 s (14 atoms, 48 k-points, spin-polarised) on 4 vCPUs (AMD EPYC), summing to 43 s.", "r²SCAN relaxation, 6 runs: from 7 s (14 atoms, 30 k-points, 5 steps) to 18 s (14 atoms, 56 k-points, 11 steps) on 16 vCPUs (AMD EPYC), summing to 69 s.", "r²SCAN relaxation (7 atoms, 108 k-points, 2 steps): 9 s on 4 vCPUs (AMD EPYC).", "r²SCAN single point with band energies, 3 runs (7 atoms, 108 k-points): from 8 s (bands at 10 k-points) to 17 s (bands at 178 k-points) on 4 vCPUs (AMD EPYC), summing to 34 s.", "r²SCAN+SOC single point with band energies (7 atoms, 54 k-points, bands at 12 k-points): 9 s on 4 vCPUs (AMD EPYC).", "Together these used 29 vCPU-minutes."]}}